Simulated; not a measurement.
{"formula": "YMgCo2Ge2", "space_group": "P-3m1", "property": "plasma frequency and Fermi velocity", "method": {"name": "r²SCAN", "program": "The DFT code and BoltzTraP2 26.3.1", "known_error": "In our tests on 28 metals, its plasma frequencies missed the measured ones by 13% in the median and were mostly too high, most of all in the magnets Fe and FeSn, at 1.7 and 2.6 times the measured."}, "notes": ["BoltzTraP2 interpolated the bands from 244 irreducible k-points. The sums over the Fermi surface are at 300 K, without spin–orbit coupling. The plasma frequency is Drude's, unscreened. All electrons are taken to have one mean free path λ, which isn't calculated. Correlations that make electrons heavier are left out.", "These are the figures of the magnetic order that is given, and can change much with that order.", "The remaining notes are on the crystal's structure and ground state.", "r²SCAN puts the magnetic metals Cr, Fe and Co too low in energy beside many of their compounds, so one that has been made can seem unstable, most of all where that element is among its competing phases.", "r²SCAN can give a metal moments that are too large, or that the real one lacks, and can choose the wrong order."], "caution": "The crystal's structure or ground state is in some doubt; see the notes after the results.", "values": {"plasma_frequency_eV": 4.31, "rms_fermi_velocity_1e5_m_per_s": 4.83, "resistivity_times_mean_free_path_1e-16_ohm_m2": 14.0, "lowest_plasma_frequency_eV": 3.12, "highest_plasma_frequency_eV": 4.79, "resistivity_times_mean_free_path_along_best_axis_1e-16_ohm_m2": 11.2, "resistivity_times_mean_free_path_along_worst_axis_1e-16_ohm_m2": 27.8, "spin_polarisation_of_current_percent": 49}, "structure": {"cell": {"a": 4.115, "c": 6.643}, "sites": [["Y", "1a", 0, 0, 0], ["Mg", "1b", 0, 0, 0.5], ["Co", "2d", "1/3", "2/3", 0.3487], ["Ge", "2d", "1/3", "2/3", 0.7204]], "relaxed_in": "r²SCAN", "starting_structure": "a calculated one from the Alexandria database"}, "ground_state": {"method": "r²SCAN", "program": "dft", "energy_above_hull_meV_per_atom": 75, "magnetic_order": "ferromagnetic", "kind_of_order_is_decided_in_this_method": false}, "notes_on_the_results": {"notes": ["The plasma frequency is 4.79 eV in the ab plane and 3.12 along c, with a root mean square of 4.31.", "The resistivity times λ is 11.2 × 10⁻¹⁶ Ω m² in the ab plane and 27.8 along c, with a harmonic mean of 14.0.", "The mean plasma frequency is 3.72 eV for the majority spin and 2.16 eV for the minority spin, which add in squares. In these sums the two spins have 0.25 and 0.24 states per eV and atom, with root-mean-square velocities of 5.86 and 3.47 × 10⁵ m/s. With one relaxation time, the current's spin polarisation is 49%, in favour of the majority spin.", "The remaining notes are on the crystal's structure and ground state.", "The magnetic order is undecided, since the lowest states are too close to rank with confidence."]}, "run_times": {"this_property": ["r²SCAN single point with band energies, 3 runs (6 atoms, 1,152 k-points, spin-polarised): from 13 s (bands at 244 k-points) to 17 s (bands at 320 k-points) on 16 vCPUs (AMD EPYC), summing to 45 s.", "BoltzTraP2, band interpolation and Boltzmann transport, 2 runs (6 atoms, 10 bands): 10 s (94 irreducible k-points) and 11 s (244 irreducible k-points) on 4 vCPUs (AMD EPYC).", "Together these used 13 vCPU-minutes."]}}